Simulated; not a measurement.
{"formula": "Sr2TiO4", "space_group": "I4/mmm", "property": "the optical frequencies, with the atoms that move in each", "method": {"name": "lattice dynamics at Γ, starting from the crystal as relaxed in r²SCAN", "program": "our DFT code", "run_in": "r²SCAN", "as_run": ["Our DFT code calculated the vibrations at Γ by perturbation theory in r²SCAN, for the relaxed crystal."], "in_general": "The harmonic frequencies at the zone centre of the primitive cell are calculated in the ground state's own method and magnetic order, for a metal or an insulator. They leave out the longitudinal shift, anharmonicity and the rest of the zone, so they can't show that a crystal is stable. Against 15 or more crystals' measurements, r²SCAN's and HSE06's highest frequency was typically 2 or 3% off, more if soft. Our DFT code gives the force constants, or VASP the forces on displaced atoms, from which our own scripts take them. The scripts impose the crystal's symmetry and the acoustic sum rule, and find the modes."}, "notes": ["Our DFT code calculated the vibrations at Γ by perturbation theory in r²SCAN, for the relaxed crystal."], "structure": {"cell": {"a": 3.889, "c": 12.586}, "sites": [["Sr", "4e", 0, 0, 0.3547], ["Ti", "2a", 0, 0, 0], ["O", "4c", 0, 0.5, 0], ["O", "4e", 0, 0, 0.1578]], "relaxed_in": "r²SCAN", "starting_structure": "a measured one from the Crystallography Open Database"}, "values": {"lowest_optical_vibration_at_Γ_in_cm⁻¹": 117, "highest_vibration_at_Γ_without_the_longitudinal_shift_in_cm⁻¹": 564}, "notes_on_the_results": {"notes": ["Optical vibrations at Γ in cm⁻¹, each with the element that has the largest share of its kinetic energy: 117 (×2, 99% Sr), 135 (×2, 78% O), 188 (×2, 81% Ti), 204 (99% Sr), 215 (39% O), 242 (×2, 99% O), 279 (×2, 99% O), 312 (100% O), 349 (53% Ti), 490 (91% O), 546 (×2, 100% O), 564 (99% O). In a polar crystal these are the transverse frequencies.", "Each element's frequency in cm⁻¹, if one of its atoms moved in every primitive cell, all in step, with the other atoms held, as a root mean square over sites and directions: Sr 137, Ti 225 and O 366. That leaves out the forces between an atom and its own copies, the nearest 3.9 Å away, so an atom that moved alone could be far faster. The root mean square of all the frequencies at Γ, with the three acoustic ones as zero, is 298 cm⁻¹."]}, "run_times": {"this_calculation": ["Our DFT code, r²SCAN DFPT Γ-point phonons with their ground state (7 atoms, 147 k-points): 2.2 min on 4 vCPUs (Intel Xeon)."]}}